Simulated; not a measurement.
{"formula": "Pd5Pt6Zn", "space_group": "Immm", "property": "orbital make-up of the electronic states", "method": {"name": "r²SCAN, with Löwdin's projections of the states", "program": "our DFT code", "known_error": "In our tests on 61 crystals, our DFT code and VASP agreed within 0.05 eV on a centre and 1 point on a share nine times in ten, but another choice of orbitals often changes a share by 10 to 60% of itself, and typically moves a centre by 0.1 eV, or by 0.3 for an early metal's d and 0.7 for a metal's p."}, "notes": ["Our DFT code projects the states on free atoms' orbitals, made orthogonal by Löwdin's method, and our own script averages over energy, so counts and shares are approximate.", "A shell's centre is the mean energy of the middle 80% of its filled states, over all its element's atoms, and its marks are the means around their 10% and 90% points. Its count includes its share of the bonds, so a formally empty shell has one too.", "In our tests against measurement (in arXiv:1505.05245 and arXiv:2007.11150), r²SCAN put the d states of Zn and Cd 1.6 to 3.2 eV too high.", "Energies are from the Fermi level, and states are counted down to −12 eV, or −17 for Zn 3d. A shell may have gaps between its marks, so its centre is a mean and needn't be a level. Weight in a distant band can pull a mark far out, and the centre too.", "Densities of states are of both spins, and are converged to about 5%, except beside narrow peaks and in dips. Those at the Fermi level are averaged over about 0.1 eV, so beside a steep edge they take in its tail.", "The rest of the states lies in shells that aren't named, such as most elements' outer s, or in no orbital, as between the atoms. Most metals' empty p shells aren't projected on, so their neighbours' counts and shares take in part of that weight.", "These states are calculated without spin–orbit coupling, which would split Pt 5d."], "values": {"filled_shells": {"Pd 4d": {"electrons_per_atom": 9.3, "centre_eV": -2.81, "lower_mark_eV": -5.3, "upper_mark_eV": -0.6}, "Pt 5d": {"electrons_per_atom": 9.0, "centre_eV": -3.12, "lower_mark_eV": -5.5, "upper_mark_eV": -0.6}, "Zn 3d": {"electrons_per_atom": 10.0, "centre_eV": -7.11, "lower_mark_eV": -7.3, "upper_mark_eV": -5.9}}, "states_at_the_fermi_level_per_eV_per_atom": 1.47, "mean_states_per_eV_per_atom_in_ranges_from_the_fermi_level": {"−1.5 to 0 eV": 1.4, "−0.3 to 0 eV": 1.5, "0 to 0.3 eV": 1.05, "0 to 1.5 eV": 0.48}, "shares_at_the_fermi_level_percent": {"Pt 5d": 55, "Pd 4d": 39, "the rest": 6}, "states_at_the_fermi_level_per_eV_per_atom_of_its_element": {"Pd 4d": 1.39, "Pt 5d": 1.6, "Zn 3d": 0.012}}, "structure": {"cell": {"a": 3.879, "b": 7.895, "c": 11.704}, "sites": [["Pd", "2a", 0, 0, 0], ["Pd", "4i", 0, 0, 0.3384], ["Pd", "4j", 0.5, 0, 0.1665], ["Pt", "4h", 0, 0.2478, 0.5], ["Pt", "8l", 0, 0.2514, 0.1659], ["Zn", "2d", 0.5, 0, 0.5]], "relaxed_in": "r²SCAN", "starting_structure": "a calculated one from the Alexandria database"}, "ground_state": {"method": "r²SCAN", "program": "our DFT code", "energy_above_hull_meV_per_atom": 7, "magnetic_order": "none"}, "notes_on_the_results": {"notes": ["Within 1.5 eV of the Fermi level the density of states, per eV and atom and averaged over about 0.1 eV, is highest (1.53) at the lower end of that range. Within 1.5 eV of the Fermi level it is lowest (0.25) at the upper end of that range."]}, "run_times": {"this_property": ["Our DFT code, r²SCAN single point with density of states (12 atoms, 10×10×10 k-mesh, 19×19×19 k-mesh for the density of states): 84 s on 16 vCPUs (AMD EPYC)."]}}